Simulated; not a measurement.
{"property": "XPS core-level shifts at a defect", "host": "β-Ga₂O₃", "formula": "Ga2O3", "space_group": "C2/m", "defect": "Be on a site of Ga next to Hf on a site of Ga", "symbol": "Be_Ga–Hf_Ga(0)", "charge": 0, "series": ["Core-level shifts of Hf in β-Ga₂O₃", "Core-level shifts of Be in β-Ga₂O₃", "Core-level shifts of the host's atoms around a guest on a site of Ga next to Hf on a site of Ga in β-Ga₂O₃"], "method": "Every value is calculated by DFT, and not measured, in the plane-wave PAW program VASP 6.6.1. The cell has 170 sites, on a lattice from r²SCAN in our DFT code, with one mean-value k-point, a cutoff of 410 eV, a finer grid for the density than usual and the PAW files Be_GW, Ga_d_GW, Hf_sv_GW and O. The start is the lowest state of this charge in an earlier search of many sites, shapes and spins, in r²SCAN and HSE06. Its relaxation is in the meta-GGA r²SCAN, as a closed shell. That state's bonds, charges and core levels are used to choose at most three atoms, within 5.5 Å of the defect. On that structure, r²SCAN, the screened hybrid HSE06 and the GGA PBEsol give each one's binding energy as the difference of two total energies (ΔSCF), without and with a whole core hole. Its electron leaves the cell, the valence electrons relax, and the atoms and the other core electrons are held. The hole has no spin, and there is no spin–orbit coupling. Such an energy holds a constant of the PAW file, so only its shift is given, from a reference in the same supercell. Our own code aligns each cell with the perfect one by its far atoms' core levels, and takes out the potential of a charged defect's images, as Kumagai and Oba's point charges (Phys. Rev. B 89, 195205) in the crystal's calculated static permittivity. Bader charges are from critic2, with the smooth valence density summed in the whole density's basins, so they can differ from all-electron ones. The warm-ups start from neutral atoms' density, which in a charged cell draws a harmless warning from VASP's mixer (BRMIX).", "definitions": "A positive shift is to a higher binding energy. It's that between two peaks of one sample, with one Fermi level, in the limit of few defects. A defect that moves the Fermi level also moves all the peaks together, which isn't counted. A charged defect's own potential is counted, with no screening by free carriers or by a nearby defect of the other sign. The initial-state part is from the Kohn–Sham core level in the ground state, and the screening part is the rest, which is negative where the electrons screen the hole better than at the reference. The final state is the one that an SCF with a closed shell reached, and there are no satellites, widths or intensities. Few atoms lie beside a dilute defect, so a shift doesn't show that its peak could be seen. A small v is a vacancy.", "lab_check": "This method missed its lab check, whose mark was a mean miss of 25%. On 36 shifts of a host's atom with one or two known bonds changed, r²SCAN's mean miss was 0.63 eV, or 56% of the measured shifts' mean size (59% in HSE06 and 52% in PBEsol). Of the 34 that were measured at 0.3 eV or more, it gave 33 the right sign and 1 almost no shift, but it gave the smaller shift of Si–H in silicon the wrong sign. All are lines of O, C, Si, Ge or As, so no metal's line was checked, and none was measured at a lone defect in a bulk crystal. They are of the same bond at a surface, at an interface or in a film, where its strain, screening and charge differ. Our shift was too large in 13 of the 14 where our defect was charged (mostly O–H), and too small in 15 of the 22 where it was neutral. On 6 shifts between two forms of a guest, mostly in heavily doped or implanted samples, r²SCAN's mean miss was 2.55 eV (89%), with every sign right. Most of that miss is from two shifts in SiO₂ between forms of opposite charge, which it made about 2.5 times too large.", "known_error": "In our tests in r²SCAN, a cell about twice as large moved 35 shifts at 16 charged defects by a mean 0.02 eV (1.5% of their mean size) and at most 0.08, and 12 shifts at 6 neutral ones by a mean 0.04 eV (6%) and at most 0.15, at a deep defect in silicon. A cutoff of 600 eV with harder PAW files for the light elements moved 20 shifts by a mean 0.01 eV (0.7%). Like atoms' core levels in the perfect cells differ by up to 0.04 eV, and mostly by under 0.01, so a shift of under 0.1 eV means little. Searching 61 defects again, with three times the random moves, found a lower state at 7 of their 183 stable charges (4%).", "notes": ["In our tests on a few gas molecules, this PAW file for Hf, with its frozen core, made Hf 4f shifts from the HfO₂ molecule's line about 0.3 eV (19%) larger than all-electron ΔSCF's in PySCF.", "For Be 1s, r²SCAN's initial-state shifts are rough, and so are its screening parts. The whole shifts aren't affected."], "lines": [{"line": "Hf 4f", "atom": "Hf1", "which": "the defect's own Hf", "neighbours_in_r²SCAN": "6 O at 1.97 to 2.25 Å", "Bader_charge_in_r²SCAN_e": 2.63, "against": "the line of Hf_Ga(+1) in the same crystal", "shift_eV": {"r²SCAN": -0.47, "HSE06": -0.47, "PBEsol": -0.45}, "agreement_between_methods": "The three methods agree on the sign. They span 0.02 eV, or 4% of their mean size.", "parts_in_r²SCAN_eV": {"initial_state": -0.47, "screening": 0.0}, "alignment_and_images_included_in_r²SCAN_eV": -0.35, "reference_sites_in_r²SCAN": [{"neighbours": "6 O at 2.01 to 2.15 Å", "Bader_charge_e": 2.65}]}, {"line": "Be 1s", "atom": "Be2", "which": "the defect's own Be", "neighbours_in_r²SCAN": "4 O at 1.63 to 1.74 Å", "Bader_charge_in_r²SCAN_e": 1.75, "against": "the line of Be_Ga(-1) in the same crystal", "shift_eV": {"r²SCAN": 0.48, "HSE06": 0.47, "PBEsol": 0.47}, "agreement_between_methods": "The three methods agree on the sign. They span 0.01 eV, or 2% of their mean size.", "parts_in_r²SCAN_eV": {"initial_state": 0.51, "screening": -0.03}, "alignment_and_images_included_in_r²SCAN_eV": 0.37, "reference_sites_in_r²SCAN": [{"neighbours": "4 O at 1.65 to 1.83 Å", "Bader_charge_e": 1.74}]}, {"line": "O 1s", "atom": "O5", "which": "the O whose bonds the defect changes most, or one of several such, which is on or near a site of its own, 1.7 Å from the nearest part of the defect", "neighbours_in_r²SCAN": "1 Be at 1.73 Å, 1 Ga at 1.97 Å and 1 Hf at 1.97 Å", "Bader_charge_in_r²SCAN_e": -1.38, "against": "the line of O on the same kind of site in the perfect crystal", "shift_eV": {"r²SCAN": -0.27, "HSE06": -0.27, "PBEsol": -0.26}, "shift_from_the_mean_line_of_all_its_sites_eV": {"r²SCAN": -0.49, "HSE06": -0.5, "PBEsol": -0.48}, "agreement_between_methods": "The three methods agree on the sign. They span 0.01 eV, or 4% of their mean size.", "parts_in_r²SCAN_eV": {"initial_state": -0.29, "screening": 0.02}, "alignment_and_images_included_in_r²SCAN_eV": 0.01, "reference_sites_in_r²SCAN": [{"share": 0.33, "neighbours": "4 Ga at 1.87 to 2.08 Å", "Bader_charge_e": -1.31, "shift_from_the_mean_eV": 0.1}, {"share": 0.33, "neighbours": "3 Ga at 1.84 to 1.94 Å", "Bader_charge_e": -1.3, "shift_from_the_mean_eV": 0.12}, {"is_this_atom's": true, "share": 0.33, "neighbours": "3 Ga at 1.84 to 1.94 Å", "Bader_charge_e": -1.3, "shift_from_the_mean_eV": -0.22}]}], "structure_in_r²SCAN": {"shape": "One Hf lies on a 6-fold site of Ga, with 6 O at 1.97 to 2.25 Å. One Be lies on a 4-fold site of Ga, with 4 O at 1.63 to 1.74 Å. Those two atoms are 3.21 Å apart. The site of Ga that holds Hf is of kind 2 of 2, which has 6 O at 1.94 to 2.08 Å in the perfect crystal. The site of Ga that holds Be is of kind 1 of 2, which has 4 O at 1.84 to 1.87 Å in the perfect crystal.", "largest_force_eV_per_Å": 0.03, "triplet_above_the_closed_shell_at_this_structure_and_k_point_eV": 3.62, "nearest_and_most_shifted_atoms": {"columns": "atom, x, y and z (Å from the defect's middle), Bader charge (e), and initial-state shift (eV; Be 1s, Ga 2p, Hf 4f and O 1s) from its own site in the perfect crystal, or for one of the defect's own atoms from its reference", "rows": ["Hf1 -0.087 0.748 -1.417 +2.63 -0.47", "Be2 0.087 -0.748 1.417 +1.75 +0.51", "O3 0.981 -2.090 1.637 -1.40 -0.67", "O4 0.964 0.663 1.546 -1.40 -0.43", "O5 -0.391 -0.814 -0.249 -1.38 -0.29", "O6 -1.217 -0.710 2.561 -1.41 -0.66", "O7 -0.428 2.422 -0.361 -1.30 +0.26", "O8 1.934 0.805 -1.265 -1.31 +0.29", "O9 -2.029 0.802 -2.268 -1.34 +0.13", "O10 0.088 -0.715 -2.997 -1.33 +0.11", "O11 0.081 2.344 -2.997 -1.33 +0.03", "Ga12 0.060 -3.644 1.350 +1.91 -0.15", "Ga13 0.084 2.265 1.427 +1.91 +0.06", "Ga14 -0.083 -2.280 -1.532 +1.99 +0.16", "Ga15 -0.072 3.908 -1.613 +2.00 +0.16", "Ga16 2.868 -2.207 1.950 +1.99 -0.11", "Ga17 -1.823 -0.728 -3.702 +2.00 +0.16", "Ga18 2.899 2.359 -0.971 +1.91 +0.17"]}, "references": {"Be_Ga(-1)": "One Be lies on a 4-fold site of Ga, with 4 O at 1.65 to 1.83 Å. The site of Ga that holds Be is of kind 1 of 2, which has 4 O at 1.84 to 1.87 Å in the perfect crystal.", "Hf_Ga(+1)": "One Hf lies on a 6-fold site of Ga, with 6 O at 2.01 to 2.15 Å. The site of Ga that holds Hf is of kind 2 of 2, which has 6 O at 1.94 to 2.07 Å in the perfect crystal."}, "primitive_cell_Å": ["0.0000 3.0398 0.0000", "-1.3888 0.0000 5.6410", "6.1283 -1.5199 0.0022"], "supercell_matrix": [[-2, -2, -1], [-4, 1, 0], [1, -1, -2]], "nearest_image_Å": 12.6}, "run_times": ["r²SCAN relaxation in VASP, with core levels and a triplet's single point, 3 runs (170 atoms): 1,563 to 2,497 s each on 16 vCPUs (AMD EPYC, Intel Xeon).", "r²SCAN relaxation of the perfect cell in VASP, with core levels (170 atoms): 1,010 s on 16 vCPUs (AMD EPYC).", "r²SCAN single point in VASP, and its Bader charges in critic2, 4 runs (170 atoms): 439 to 708 s each on 16 vCPUs (AMD EPYC).", "r²SCAN single points without a core hole and with each, in VASP, from a semilocal warm-up, 4 runs (170 atoms): 1,127 to 1,788 s each on 16 vCPUs (AMD EPYC, Intel Xeon).", "HSE06 single point without a core hole, in VASP, from a semilocal warm-up, 4 runs (170 atoms): 2,199 to 2,858 s each on 16 vCPUs (AMD EPYC).", "HSE06 single point with a core hole, in VASP, from a semilocal warm-up, 8 runs (170 atoms): 2,620 to 3,915 s each on 16 vCPUs (AMD EPYC, Intel Xeon).", "PBEsol single points without a core hole and with each, in VASP, from a semilocal warm-up, 4 runs (170 atoms): 457 to 930 s each on 16 vCPUs (AMD EPYC, Intel Xeon).", "PBEsol single point without a core hole, in VASP, from a semilocal warm-up (170 atoms): 371 s on 16 vCPUs (AMD EPYC)."]}